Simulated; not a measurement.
{"formula": "BaCuGa", "space_group": "P-1", "property": "Bader charges", "method": {"name": "r²SCAN+rVV10, with Bader's analysis of the density", "program": "our DFT code", "known_error": "In our tests on over 100 crystals, our DFT code's and VASP's mean charges of an element differed by 0.01 e in the median, and by about 0.3 e at most, in perchlorates, where our DFT code's match a calculation with all the electrons."}, "notes": ["A Bader charge is not an oxidation state: in a salt it's usually smaller, and in an alloy it also counts how the atoms share the space.", "Our own script averages the atoms' charges, and gives any maximum of the density on a bond between two like atoms of a non-metal or metalloid to those atoms.", "Electrons between the atoms, as in an electride, count as an atom's unless the density has a maximum there."], "caution": "The crystal's structure or ground state is in some doubt; see the notes after the results.", "structure": {"cell": {"a": 4.303, "b": 4.416, "c": 9.344, "alpha": 92.31, "beta": 92.51, "gamma": 97.43}, "sites": [["Ba", "2i", 0.2182, 0.2298, 0.2911], ["Cu", "2i", 0.2215, 0.8207, 1.0009], ["Ga", "2i", 0.2867, 0.317, 0.8952]], "relaxed_in": "r²SCAN+rVV10", "starting_structure": "a calculated one from the Alexandria database"}, "values": {"mean_charges_e": {"Ba": 0.94, "Cu": -0.42, "Ga": -0.52}, "mean_basin_volumes_Å3": {"Ba": 42.5, "Cu": 16.7, "Ga": 28.7}}, "ground_state": {"method": "r²SCAN+rVV10", "program": "our DFT code", "energy_above_hull_meV_per_atom": 61, "magnetic_order": "ferromagnetic", "kind_of_order_is_decided_in_this_method": false}, "notes_on_the_results": {"notes": ["The remaining notes are on the crystal's structure and ground state.", "The crystal lies 61 meV per atom above another structure of this formula, one from Alexandria in space group P2_13.", "The magnetic order is undecided, since no order with opposed spins was tried. DFT often gives a metal weak moments that the real one lacks, so this one's may not be real."]}, "run_times": {"this_property": ["Our DFT code, r²SCAN+rVV10 single point with Bader charges (6 atoms, 528 k-points, spin-polarised): 72 s on 16 vCPUs (AMD EPYC)."]}}